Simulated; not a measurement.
{"formula": "Ca4Al6O12Te", "space_group": "I-43m", "property": "second-order optical susceptibility", "method": {"name": "r²SCAN perturbation theory to third order, for the electrons at low frequency with the ions held", "program": "The DFT code, with our own scripts for the figures over directions", "known_error": "In our tests on 17 crystals with gaps over 1.5 eV in r²SCAN, a main entry was typically 15% from the one measured with infrared light and at worst 3 times it, in NaNO₂, and small entries were far rougher."}, "notes": ["The response has local fields but no excitons, and keeps r²SCAN's own gap, which is about 3.7 eV on its k-mesh, though a mesh can miss the band edges.", "d is half of χ⁽²⁾, in Voigt's notation with x, y and z along a, b and c. Symmetry, and Kleinman's at low frequency, gives the entries that aren't listed, and all change sign in the inverted crystal.", "A powder's d is Kurtz and Perry's root mean square over orientations, which ignores phase matching. The largest d is a size, without its sign.", "Miller's ratio is the powder's d over the cube of the mean linear susceptibility.", "A direction in square brackets is a lattice vector's.", "The values leave out spin–orbit coupling.", "The remaining notes are on the crystal's structure and ground state.", "The gap in r²SCAN is typically 20 to 30% too narrow, by our tests.", "With spin–orbit coupling a gap in r²SCAN is usually too narrow, so it needn't be nearer the real one than the gap without."], "values": {"powder_d_pm_per_V": 0.67, "largest_d_with_pump_and_harmonic_polarised_alike_pm_per_V": 0.92, "light_polarised_for_that_d": "along [111]", "d_pm_per_V": {"d14": -0.79}, "refractive_index": 1.697, "miller_ratio_pm_per_V": 0.101}, "structure": {"cell": {"a": 9.161}, "sites": [["Ca", "8c", 0.1968, 0.1968, 0.1968], ["Al", "12d", 0.25, 0.5, 0], ["O", "24g", 0.1504, 0.1504, 0.4371], ["Te", "2a", 0, 0, 0]], "relaxed_in": "r²SCAN", "starting_structure": "a calculated one from the Materials Project"}, "ground_state": {"method": "r²SCAN", "program": "dft", "energy_above_hull_meV_per_atom": 0, "magnetic_order": "none"}, "run_times": {"this_property": ["r²SCAN DFPT Raman tensors and χ⁽²⁾ with their ground state (23 atoms, 2×2×2 k-mesh, 3×3×3 k-mesh for the density and further k-points of its own for the field's response): 76 s on 16 vCPUs (AMD EPYC)."]}}